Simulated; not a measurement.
{"step": "SiF2N(CH3)2* → N(CH3)2* + SiF2*", "face": "NiSi₂(111)", "about": "Part of a network of reactions for the thermal atomic layer deposition of NiSi2 on itself. The slab was cut from the crystal at rev-vdW-DF2's lattice (a = 5.437 Å), and is 10.9 Å thick, with its lowest 50% of atoms held and Si outermost. In rev-vdW-DF2 it had the lowest surface energy of 18 endings of 9 low-index faces that aren't polar, each in its smallest cell, at chemical potentials midway between those of the film's equilibria with its two neighbouring solids. In rev-vdW-DF2's tests of this slab with Cl, CO and an adatom, a finer k-mesh than the energies' moved an energy of adsorption by up to 0.02 eV (2.5%), a wider cell (where the site was the same) by 0.009 eV (1.1%), and more held layers by 0.01 eV (1.2%), where the percentages are of those energies' mean size.", "method": "Plane-wave PAW DFT in our DFT code. rev-vdW-DF2 made the structures and vibrations, from starts that learned potentials proposed, and r²SCAN+rVV10, optB88-vdW and RPBE are single points on those structures. optB88-vdW is close kin to rev-vdW-DF2, so their agreement shows little, and RPBE has no dispersion, so it binds large fragments too weakly. A star marks what is adsorbed. Each fragment is alone in its cell on a clean face, where a film that grows is crowded and rough. Energies are electronic, with no zero-point energy unless they say so. The slab is Ni36Si72, with its lowest 54 atoms held, in a cell of 1.15 nm² by 27.5 Å, with a dipole correction. Its k-mesh is 2×2 shifted for structures and 3×3 shifted for energies, which are extrapolated from a Gaussian smearing of 0.2 eV. Each energy had a search for lower electronic states. rev-vdW-DF2's also tested for a magnet, and the other methods have spin only where it found one. Wavenumbers are with the slab held still, so by the reduced mass the stretch of a bond to one of its atoms is too low, by up to about half where that atom is much the lighter. Reactants and products are each at their lowest found, and apart, from runs that aren't among those timed here. Atoms count as bonded within 1.22 times the sum of their covalent radii plus 0.1 Å, and hollows of different stacking aren't told apart.", "search": "The learned potential PET-MAD began 18 scans and 40 guesses with the bonds half made, and refined the lowest, which it also tried at 24 other places. Another learned potential climbed from 32 copies of the lowest tops. DFT tried 2 of the lowest paths, and a lower one may exist. Moves between sites and conformers are taken to be faster than the step. One calculator jumped between all these structures, which is the likely cause of any warning on its trajectory's energy.", "known_errors": ["Against 15 barriers of small molecules on Ru, Rh, Ir and NiAl, derived from measurements (three are those of functionals that match molecular beams, one of them RPBE), the mean absolute error was 0.41 eV (46% of the mean size) in rev-vdW-DF2, 0.50 (55%) in r²SCAN+rVV10, 0.35 (39%) in optB88-vdW and 0.16 (18%) in RPBE. On average rev-vdW-DF2 put the 7 from the gas 0.56 eV (77%) too low, the 5 splittings on the surface 0.29 eV (31%) too low and the 3 recombinations 0.28 eV (22%) too high. In rev-vdW-DF2, 29 differences between them of over 0.2 eV (0.87 on average) were 58% off, and 86% had the right sign. So rev-vdW-DF2 missed our pass mark (0.2 eV and 25%, with differences under 50% off and 85% right in sign). RPBE met it. Trends between faces are barely tested. No measured case had a halogen, a precursor or a large ligand, or was on Mo or a silicide.", "A random 162 steps were searched again on PET-MAD alone, about three times as hard and from another seed. In rev-vdW-DF2 its top was over 0.1 eV lower (about 14% of a typical barrier) in 24, and that much higher in 11. Only 10 of the lower ones were converged saddles that lead to the products, and those were at most 0.5 eV lower.", "As a test of the program alone, VASP made r²SCAN+rVV10 single points on the same structures for 1099 steps of smaller fragments without spin. Its barriers differed from our DFT code's by a mean 0.004 eV (0.6% of their mean size), and by at most 0.03."], "outcome": "The top is a saddle that was converged on DFT's forces, with a negative curvature along its mode. DFT relaxations from its two sides gave the structures before and after it. Those could stop at 0.05 eV/Å, so either may be a shelf and no true minimum.", "top_above_the_reactants_eV": {"rev-vdW-DF2": 0.6, "r²SCAN+rVV10": 0.64, "optB88-vdW": 0.61, "RPBE": 0.59, "range": "0.05 eV, 8% of their mean size (0.04 eV without RPBE)"}, "reaction_energy_eV": {"rev-vdW-DF2": 0.36, "r²SCAN+rVV10": 0.47, "optB88-vdW": 0.34, "RPBE": 0.12, "range": "0.35 eV, 109% of their mean size (0.13 eV without RPBE)", "signs": "agree"}, "rates": {"about": "By transition-state theory, at kT/h over the highest in free energy of the top and the two sides, with no tunnelling, diffusion or count of equivalent paths. Where two fragments meet, a constant is per site, and is to be multiplied by both coverages. The adsorbate's atoms vibrate harmonically on a rigid slab, with imaginary modes and those under 50 cm⁻¹ raised to that, which understates the entropy of what is loosely bound.", "°C": [200, 300, 400], "forward": {"rev-vdW-DF2_zero_point_change_to_the_top_eV": -0.05, "rev-vdW-DF2_prefactor_over_the_top_at_300_°C_per_s": "1.1e+13", "log10_rate_constant_per_s": {"rev-vdW-DF2": [7.2, 8.3, 9.0], "r²SCAN+rVV10": [6.8, 7.9, 8.7], "optB88-vdW": [7.1, 8.2, 9.0], "RPBE": [7.3, 8.3, 9.1], "range": [0.5, 0.4, 0.4], "range_without_RPBE": [0.4, 0.4, 0.3]}}, "backward": {"rev-vdW-DF2_zero_point_change_to_the_top_eV": 0.01, "rev-vdW-DF2_prefactor_over_the_top_at_300_°C_per_s": "4.0e+11", "log10_rate_constant_per_s": {"rev-vdW-DF2": [8.9, 9.4, 9.7], "r²SCAN+rVV10": [9.6, 10.0, 10.2], "optB88-vdW": [8.6, 9.1, 9.5], "RPBE": [6.4, 7.3, 8.0], "range": [3.2, 2.7, 2.2], "range_without_RPBE": [1.0, 0.9, 0.7]}}}, "in_rev-vdW-DF2": {"apart": {"SiF2N(CH3)2*": "N to 1 Si; Si to 1 Si", "N(CH3)2*": "N to 1 Si", "SiF2*": "Si to 2 Si"}, "along_the_path": {"before": {"eV_against_the_top_on_the_structures_mesh": -0.49, "parting_N5–Si10_Å": 1.93, "bonded": "N to 1 Si; Si to 1 Ni and 2 Si"}, "top": {"eV_against_the_top_on_the_structures_mesh": 0.0, "parting_N5–Si10_Å": 3.03, "bonded": "N to 1 Si; Si to 1 Ni and 1 Si"}, "after": {"eV_against_the_top_on_the_structures_mesh": 0.0, "parting_N5–Si10_Å": 3.27, "bonded": "N to 1 Si; Si to 1 Ni and 1 Si"}}, "at_the_top": {"bonds_to_the_slab_Å": {"N5–Si(s)": [1.75], "Si10–Ni(s)": [2.28], "Si10–Si(s)": [2.28]}, "own_bonds_Å": {"C1–N5": 1.45, "N5–C6": 1.46, "Si10–F11": 1.61, "Si10–F12": 1.61}, "bader_charge_e": -0.65, "bader_charges_e": {"C1": 0.34, "N5": -1.41, "C6": 0.33, "Si10": 1.74, "F11": -0.86, "F12": -0.86}, "work_function_eV": {"clean": 4.74, "with_it": 4.61}, "d_band_centre_of_the_bonded_atoms_when_clean_eV": -2.67, "largest_move_of_a_slab_atom_Å": 0.24, "wavenumbers_cm-1": "24i 62 96 109 120 141 167 186 196 228 264 279 298 307 372 530 811 850 942 1041 1066 1110 1145 1238 1386 1410 1412 1425 1431 1452 2872 2876 2933 2944 2983 3010", "structure_Å": "C1 0.00 0.00 2.68; H2 -0.46 -0.02 3.68; H3 -0.14 -0.98 2.21; H4 1.09 0.18 2.81; N5 -0.62 1.04 1.88; C6 -0.58 2.34 2.53; H7 -1.06 2.28 3.53; H8 -1.12 3.10 1.95; H9 0.46 2.70 2.67; Si10 -3.61 1.43 1.60; F11 -3.88 2.58 2.70; F12 -3.22 0.16 2.52; Si(s) -1.00 0.87 0.18; Ni(s) -2.94 1.96 -0.51; Si(s) -5.15 0.82 0.04"}}, "run_times": ["a search for a fragment's poses with the learned potential PET-MAD (120 atoms): 791 s on 16 vCPUs (AMD EPYC).", "a search for a step's saddles with the learned potential PET-MAD (120 atoms): 2,228 s on 16 vCPUs (AMD EPYC).", "rev-vdW-DF2 search for a saddle and its ends in our DFT code, with the learned potential PET-MAD choosing the steps (120 atoms): 2,807 s on 16 vCPUs (Intel Xeon).", "rev-vdW-DF2 relaxation of a slab in our DFT code (108 atoms): 33 s on 16 vCPUs (AMD EPYC).", "rev-vdW-DF2 single point on a slab in our DFT code, with a search for lower electronic states, 3 runs (108 to 120 atoms): 26 to 324 s each on 16 vCPUs (AMD EPYC).", "r²SCAN+rVV10 single point on a slab in our DFT code, with a search for lower electronic states, 2 runs (108 to 120 atoms): 128 to 236 s each on 16 vCPUs (AMD EPYC, Intel Xeon).", "optB88-vdW single point on a slab in our DFT code, with a search for lower electronic states, 2 runs (108 to 120 atoms): 47 to 54 s each on 16 vCPUs (AMD EPYC).", "RPBE single point on a slab in our DFT code, with a search for lower electronic states, 2 runs (108 to 120 atoms): 45 to 55 s each on 16 vCPUs (AMD EPYC).", "searches for saddles and their ends with a learned potential, and not DFT (120 atoms): 32 s on one shared H100.", "rev-vdW-DF2 force constants of an adsorbate by finite differences in our DFT code, 2 runs (120 atoms): 625 to 1,005 s each on 16 vCPUs (AMD EPYC, Intel Xeon)."]}